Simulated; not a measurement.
{"formula": "ScCu6Au6", "space_group": "Immm", "property": "Bader charges", "method": {"name": "r²SCAN, with Bader's analysis of the density", "program": "our DFT code", "known_error": "In our tests on over 100 crystals, our DFT code's and VASP's mean charges of an element differed by 0.01 e in the median, and by about 0.3 e at most, in perchlorates, where our DFT code's match a calculation with all the electrons."}, "notes": ["Sites are numbered by element in the order of the structure's list, and are given only where an element's atoms differ by 0.05 e or more.", "A Bader charge is not an oxidation state: in a salt it's usually smaller, and in an alloy it also counts how the atoms share the space.", "Our own script averages the atoms' charges, and gives any maximum of the density on a bond between two like atoms of a non-metal or metalloid to those atoms.", "Electrons between the atoms, as in an electride, count as an atom's unless the density has a maximum there.", "The values leave out spin–orbit coupling."], "structure": {"cell": {"a": 5.063, "b": 8.817, "c": 8.857}, "sites": [["Sc", "2a", 0, 0, 0], ["Cu", "4j", 0.5, 0, 0.2431], ["Cu", "8k", 0.25, 0.25, 0.25], ["Au", "4g", 0, 0.3359, 0], ["Au", "4h", 0, 0.3272, 0.5], ["Au", "4i", 0, 0, 0.3315]], "relaxed_in": "r²SCAN", "starting_structure": "a calculated one from the Alexandria database"}, "values": {"mean_charges_e": {"Sc": 1.77, "Cu": 0.22, "Au": -0.51}, "charges_of_unlike_sites_e": {"Au1": -0.45, "Au2": -0.6, "Au3": -0.49}, "mean_basin_volumes_Å3": {"Sc": 11.1, "Cu": 11.1, "Au": 20.0}}, "ground_state": {"method": "r²SCAN", "program": "our DFT code", "energy_above_hull_meV_per_atom": 35, "magnetic_order": "none"}, "run_times": {"this_property": ["Our DFT code, r²SCAN single point with Bader charges (13 atoms, 500 k-points): 15 s on 16 vCPUs (AMD EPYC)."]}}